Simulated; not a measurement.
{"formula": "Sr2GaAl3", "space_group": "Pmm2", "property": "plasma frequency and Fermi velocity", "method": {"name": "r²SCAN", "program": "The DFT code and BoltzTraP2 26.3.1", "known_error": "In our tests on 28 metals, its plasma frequencies missed the measured ones by 13% in the median and were mostly too high, most of all in the magnets Fe and FeSn, at 1.7 and 2.6 times the measured."}, "notes": ["BoltzTraP2 interpolated the bands from 10760 irreducible k-points. The sums over the Fermi surface are at 300 K, without spin–orbit coupling. The plasma frequency is Drude's, unscreened. All electrons are taken to have one mean free path λ, which isn't calculated. Correlations that make electrons heavier are left out."], "values": {"plasma_frequency_eV": 3.59, "rms_fermi_velocity_1e5_m_per_s": 5.38, "resistivity_times_mean_free_path_1e-16_ohm_m2": 21.8, "lowest_plasma_frequency_eV": 2.77, "highest_plasma_frequency_eV": 4.02, "resistivity_times_mean_free_path_along_best_axis_1e-16_ohm_m2": 17.8, "resistivity_times_mean_free_path_along_worst_axis_1e-16_ohm_m2": 34.9}, "structure": {"cell": {"a": 4.439, "b": 4.842, "c": 7.69}, "sites": [["Sr", "1a", 0, 0, 0], ["Sr", "1c", 0.5, 0, 0.4944], ["Ga", "1b", 0, 0.5, 0.3297], ["Al", "1b", 0, 0.5, 0.6588], ["Al", "1d", 0.5, 0.5, 0.168], ["Al", "1d", 0.5, 0.5, 0.8305]], "relaxed_in": "r²SCAN", "starting_structure": "a calculated one from the Alexandria database"}, "ground_state": {"method": "r²SCAN", "program": "dft", "energy_above_hull_meV_per_atom": 18, "magnetic_order": "none"}, "notes_on_the_results": {"notes": ["The plasma frequency is 4.02 eV along a, 3.85 along c and 2.77 along b, with a root mean square of 3.59. On their own k-mesh, these sums have 0.47 states per eV and atom at the Fermi level.", "The resistivity times λ is 17.8 × 10⁻¹⁶ Ω m² along a, 18.8 along c and 34.9 along b, with a harmonic mean of 21.8."]}, "run_times": {"this_property": ["r²SCAN single point with band energies (6 atoms, 280 k-points, bands at 90 k-points): 15 s on 4 vCPUs (AMD EPYC).", "r²SCAN single point with band energies, 14 runs (6 atoms, 280 k-points): from 7 s (bands at 216 k-points) to 31 s (bands at 2,690 k-points) on 16 vCPUs (AMD EPYC), summing to 3.9 min.", "BoltzTraP2, band interpolation and Boltzmann transport, 4 runs (6 atoms, 5 bands): from 3 s (90 irreducible k-points) to 12 s (1,430 irreducible k-points) on 4 vCPUs (AMD EPYC), summing to 22 s.", "BoltzTraP2, band interpolation and Boltzmann transport, 2 runs (6 atoms, 5 bands): 49 s (3,906 irreducible k-points) and 7.9 min (10,760 irreducible k-points) on 32 vCPUs (AMD EPYC).", "Together these used 5.7 vCPU-hours."]}}